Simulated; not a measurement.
{"formula": "RbFe3(SeO4)2(OH)6", "space_group": "R-3m", "property": "lattice thermal conductivity", "of": {"temperature_K": 600}, "method": {"name": "the phonons' Boltzmann equation with three-phonon, four-phonon and isotope scattering but none by spins, and wave-like tunnelling between branches, on forces from r²SCAN+U", "program": "The DFT code, phono3py 4.13 and FourPhonon 1.3, with our own scripts for the force constants", "known_error": "In our tests near 300 K, some in PBEsol, crystals that were too anharmonic for this method or had imaginary modes came out at 0.3 to 4 times the measured value."}, "notes": ["An element's sites are numbered in the order in which the structure lists them.", "Wavevectors q are in the reciprocal axes of the conventional cell.", "The remaining notes are on the crystal's structure and ground state.", "In our tests on oxides, the gap in r²SCAN with a U missed measured ones by 0.5 eV on average, and was about as often too wide as too narrow.", "r²SCAN+U can choose the wrong magnetic order, or give one to a crystal that really has none."], "caution": "Some of these results are doubtful; see the notes after them.", "values": {"conductivity_W_per_m_K": null}, "structure": {"cell": {"a": 7.447, "c": 17.937}, "sites": [["Rb", "3a", 0, 0, 0], ["Fe", "9d", 0.5, 0, 0.5], ["H", "18h", 0.1392, 0.8608, 0.55], ["Se", "6c", 0, 0, 0.3089], ["O", "6c", 0, 0, 0.3998], ["O", "18h", 0.1204, 0.8796, 0.7227], ["O", "18h", 0.1265, 0.8735, 0.1408]], "relaxed_in": "r²SCAN+U (U = 2.5 eV on Fe)", "starting_structure": "a measured one from the Crystallography Open Database"}, "ground_state": {"method": "r²SCAN+U", "program": "dft", "energy_above_hull_meV_per_atom": 0, "magnetic_order": "ferrimagnetic", "kind_of_order_is_decided_in_this_method": false}, "notes_on_the_results": {"notes": ["The conductivity isn't settled, since the calculation gives its phonons a mean width of 21.2% of their frequencies, counting none as over 100%, which is too wide for the method, whose limit is 8%. That width may be the method's error, since the crystal has stiff bonds, with phonons up to 3613 cm⁻¹, and where such bonds swing, as in a molecular ion, this method can overstate four-phonon scattering. Without four-phonon scattering, whose calculated rates are unsure once they are so high, the mean width would be 3.8%. The fitted force constants give no imaginary phonon.", "The solution itself came to 1.55 W/(m K), as a mean over directions. That and the figures below may be far off, and count as no values. In our tests, crystals that were too anharmonic mostly came out at 0.4 to 0.9 times their measured conductivities, but CuI at 4 times. The force constants were fitted to the forces in 54 randomly displaced supercells, with Born charges found by perturbation theory with PBEsol+U, on the crystal as relaxed in that, with a U of 3.5 eV on Fe.", "By direction, the solution came to 1.76 W/(m K) in the plane of a and b, and 1.11 along c.", "The forces are those of the ferrimagnetic state that was calculated, at 0 K. Its spins then have less symmetry than the crystal, so the fit averages the force constants over their domains, and misses the harmonic forces by 0.7%. Heat that the spins carry is left out, and so is their scattering of phonons. That scattering would lower the lattice's part, above all where the spins are disordered. In our test at 300 K, MnF₂, MnO and MnTe, and NiO and Fe₂O₃ with a U, came out at 0.7 to 1.4 times their measured conductivities, but Cr₂O₃ at 3.4 times.", "The heat capacity is 3.09 MJ/(m³ K). In displacements as large as classical thermal motion's, the cubic forces are 26% of the harmonic ones. The strongest bonds set that figure, which says little of a loosely held atom. Over all the modes, most of which carry little heat, the phonons' widths are on average 21.2% of their frequencies, and would be 3.8% without four-phonon scattering. Four-phonon collisions make 32% of the scattering of those that carry the heat.", "Half of the heat is carried by phonons below 52 cm⁻¹, and nine tenths below 150, in a spectrum that reaches 3613 and whose widest gap runs from 1037 to 3568. Half is carried by free paths of over 11 nm, in modes that hold 0.44% of the heat capacity. Half is carried by phonons that are faster than 2.6 km/s, and half by those that live longer than 3.7 ps. These medians follow whichever modes still carry the heat, so more scattering can raise them.", "By frequency, in steps of 50 cm⁻¹ from zero, the shares of the heat are 48, 37, 5, 2, 1, 1 and 2%, with 4% above 350. By branch, counted from the lowest at each wavevector, the first 6 carry 26, 31, 26, 0, 1 and 1%, and the other 72 together 15%.", "These are the 8 modes with the largest shares of the heat on this mesh of 225 wavevectors, each with its number of equivalent wavevectors, its frequency, speed and lifetime, and their joint share: branch 3 at q = (1/5, 0, 0), ×6, 58 cm⁻¹, 4.8 km/s, 3.8 ps, 9.2%; branch 2 at q = (1/5, 0, 0), ×6, 34 cm⁻¹, 2.8 km/s, 8.7 ps, 7.2%; branch 2 at q = (1/5, 0, 1/3), ×6, 38 cm⁻¹, 2.6 km/s, 10 ps, 6.0%; branch 1 at q = (1/5, 0, 0), ×6, 29 cm⁻¹, 2.8 km/s, 6.3 ps, 5.2%; branch 3 at q = (0, 1/5, 1/3), ×6, 62 cm⁻¹, 4.4 km/s, 2.5 ps, 4.2%; branch 3 at q = (1/5, 0, 1/3), ×6, 63 cm⁻¹, 4.4 km/s, 2.4 ps, 4.0%; branch 1 at q = (1/5, 0, 1/3), ×6, 32 cm⁻¹, 2.4 km/s, 7.4 ps, 3.8%; branch 2 at q = (0, 1/5, 1/3), ×6, 39 cm⁻¹, 2.6 km/s, 5.9 ps, 3.5%. The modes nearest Γ also stand for the longer waves that the mesh misses, so their shares, and those of the lowest frequencies, depend on the mesh. The four-phonon rates are sampled at random, so the lifetime and share of a mode that is scattered mostly that way can be far off.", "It would be 29% higher without four-phonon scattering, the same with one isotope of each element, and the same by relaxation times, which treat every collision as resisting the flow. Tunnelling between modes gives 52% of it, or 0.81 W/(m K), which is left out of the shares of the heat above. Our own correction for the longest sound waves, which phono3py's mesh samples poorly, gives 10% of the conductivity. In grains of 100 nm, whose walls scatter every phonon, it is 1.44 W/(m K), or 93% as much. That includes 0.81 W/(m K) of tunnelling, which was calculated again with the walls' scattering added to the modes' widths. Of the heat in those grains, tunnelling aside, half is carried below 57 cm⁻¹ and nine tenths below 186, and the lowest three branches carry 81%. With tunnelling, the conductivity within such a grain is 1.65 W/(m K) along a, 1.65 along b and 1.02 along c. Tunnelling isn't calculated again for the mean values without four-phonon scattering and with one isotope of each element, but is held at 0.81 W/(m K).", "By the fitted force constants, the lowest optical mode at Γ is 90 cm⁻¹, moving the atoms mostly perpendicular to c, with 68% of its kinetic energy on Rb, 15% on Fe and 12% on O; and the lowest mode of the waves that double the cell, at q = (1/2, 0, 1/2), is 56 cm⁻¹, moving the atoms mostly perpendicular to c, with 32% of its kinetic energy on O (19% on O2 and 12% on O3), 29% on Rb, 23% on Fe and 15% on Se. A mode can be low because its atoms are heavy, so these shares needn't show which atom is held most loosely.", "At 600 K its phonons are strongly damped. Heat then also shifts their frequencies, which is left out, and can change the value by a third or more. The widths and the four-phonon share may be too high, and the conductivity too low, since the crystal has stiff bonds, with phonons up to 3613 cm⁻¹, and where such bonds swing, as in a molecular ion, this method can overstate four-phonon scattering. Hydrogen's zero-point motion is large, and its effect on the force constants is left out. In our test, r²SCAN gave LiH 1.5 times its measured conductivity, and NaH 3 times a pressed pellet's.", "A separate calculation of its harmonic spectrum, by frozen waves, found no imaginary mode at its own wavevectors.", "The remaining notes are on the crystal's structure and ground state.", "The magnetic order is undecided, since the lowest states are too close to rank with confidence.", "The gap depends on the order: in r²SCAN+U and on the same k-points, another state, with opposed spins and no net moment, has a gap that is 0.34 eV wider.", "A non-collinear magnetic order, of which none was calculated, is likely to be lower.", "In its magnetic order, a distortion shifts atoms by up to 0.01 Å, which is averaged out in the structure that is given."]}, "run_times": {"this_property": ["Drawing of randomly displaced supercells: 2 s on 4 vCPUs (AMD EPYC).", "r²SCAN+U single point, 58 runs (spin-polarised): from 12 s (78 atoms, 4 k-points) to 57 s (130 atoms, 4 k-points) on 16 vCPUs, summing to 22 min.", "PBEsol+U single point (26 atoms, 3×3×3 k-mesh, spin-polarised): 17 s on 4 vCPUs (AMD EPYC).", "PBEsol+U single point (26 atoms, 5×5×5 k-mesh, spin-polarised): 14 s on 16 vCPUs (AMD EPYC).", "PBEsol+U relaxation (26 atoms, 3×3×3 k-mesh, spin-polarised, 7 steps): 12 s on 16 vCPUs (AMD EPYC).", "PBEsol+U single point with band energies, 2 runs (26 atoms, 5×5×5 k-mesh, spin-polarised): 18 s (bands at 23 k-points) and 34 s (bands at 80 k-points) on 16 vCPUs (AMD EPYC).", "PBEsol+U DFPT permittivity and Born charges with their ground state (26 atoms, 60 k-points, further k-points of its own for the field's response, spin-polarised): 67 s on 16 vCPUs (AMD EPYC).", "phono3py and FourPhonon, phonon Boltzmann transport with three-phonon scattering and randomly sampled four-phonon processes, after a fit of force constants to given forces (26 atoms, 225 three-phonon q-points): 4.9 min on 16 vCPUs (AMD EPYC).", "Together these used 8.0 vCPU-hours."]}}